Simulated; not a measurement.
{"formula": "SrInGa", "space_group": "Imm2", "property": "plasma frequency and Fermi velocity", "method": {"name": "r²SCAN", "program": "The DFT code and BoltzTraP2 26.3.1", "known_error": "In our tests on 28 metals, its plasma frequencies missed the measured ones by 13% in the median and were mostly too high, most of all in the magnets Fe and FeSn, at 1.7 and 2.6 times the measured."}, "notes": ["BoltzTraP2 interpolated the bands from 591 irreducible k-points. The sums over the Fermi surface are at 300 K, without spin–orbit coupling. The plasma frequency is Drude's, unscreened. All electrons are taken to have one mean free path λ, which isn't calculated. Correlations that make electrons heavier are left out."], "structure": {"cell": {"a": 4.931, "b": 7.996, "c": 8.134}, "sites": [["Sr", "2a", 0, 0, 0], ["Sr", "2b", 0, 0.5, 0.0876], ["In", "4d", 0, 0.1939, 0.3855], ["Ga", "4d", 0, 0.3262, 0.7079]], "relaxed_in": "r²SCAN", "starting_structure": "a calculated one from the Alexandria database"}, "values": {"plasma_frequency_eV": 2.5, "rms_fermi_velocity_1e5_m_per_s": 5.54, "resistivity_times_mean_free_path_1e-16_ohm_m2": 47.2, "lowest_plasma_frequency_eV": 2.25, "highest_plasma_frequency_eV": 2.92, "resistivity_times_mean_free_path_along_best_axis_1e-16_ohm_m2": 35.6, "resistivity_times_mean_free_path_along_worst_axis_1e-16_ohm_m2": 56.7}, "ground_state": {"method": "r²SCAN", "program": "dft", "energy_above_hull_meV_per_atom": 56, "magnetic_order": "none"}, "notes_on_the_results": {"notes": ["The plasma frequency is 2.92 eV along a, 2.28 along c and 2.25 along b, with a root mean square of 2.50. On their own k-mesh, these sums have 0.21 states per eV and atom at the Fermi level.", "The resistivity times λ is 35.6 × 10⁻¹⁶ Ω m² along a, 56.0 along b and 56.7 along c, with a harmonic mean of 47.2."]}, "run_times": {"this_property": ["r²SCAN single point with band energies (6 atoms, 288 k-points, bands at 89 k-points): 19 s on 4 vCPUs (AMD EPYC).", "r²SCAN single point with band energies, 4 runs (6 atoms, 288 k-points): from 12 s (bands at 206 k-points) to 17 s (bands at 320 k-points) on 16 vCPUs (AMD EPYC), summing to 56 s.", "BoltzTraP2, band interpolation and Boltzmann transport, 3 runs (6 atoms, 4 bands): from 3 s (89 irreducible k-points) to 6 s (591 irreducible k-points) on 4 vCPUs (AMD EPYC), summing to 12 s.", "Together these used 17 vCPU-minutes."]}}